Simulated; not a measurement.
{"material": "amorphous SiO₂/largely crystalline HfO₂ with an oxide layer of 75% Mo and 25% Dy", "family": "dipole layers between amorphous silica and largely crystalline hafnia", "design": {"dopant": "Mo", "codopant": "Dy", "share": 25}, "added_cations_1e14_per_cm2": {"Dy": 1.81, "Mo": 5.44}, "method": "Learned potentials made this structure. NEP89 quenched the two films, and PET-MAD relaxed them, and then, with every mass set to 25 u, melted the middle of the stack at 5000 K, held it at 3200 K for 4.5 ps, cooled it to 1400 K in 9 ps and then to 100 K, and relaxed it. r²SCAN in our DFT code at 500 eV (PAW, Γ point, dipole correction) then relaxed it for up to 12 steps, towards 0.12 eV/Å. Atoms tagged 0 stayed where the potentials put them, and those tagged 2 moved as one body. The undoped stacks' and crystalline oxides' values were calculated beforehand in our DFT code, with the same PAW files. A threshold shift is the vacuum step of a blank, which is the same stack with a layer of HfO₂, less this stack's. The learned potential is poor for open 4f shells, so it melted Y in place of Dy, and only the DFT relaxation tells the two apart. There Dy is trivalent, with its 4f electrons held in the core, so their levels are left out of the gap.", "check_against_measurements": "This method missed its check: for six elements, differences between mean shifts were 0.32 V off, where 0.25 was allowed and predicting no change gives 0.44. That supports a large change's direction, and not its size. The other quantities are unchecked. Measured with Dy alone, in other stacks: about −0.25 V from a 1 nm cap, of which an unknown share reached the interface (Van Elshocht et al., Journal of Vacuum Science and Technology B 27, 209, 2009). No measured shift was compared for Mo.", "limits": "There is no silicon channel, gate metal or fixed charge, and the layer was put at the interface by hand. The potentials have no explicit long-range electrostatics. PET-MAD's energies favour large dipoles more than r²SCAN's do, so it probably exaggerates differences between layers. The slab's free faces can set its gap. The melt's height is fixed by an assumed volume for each oxide, which the added thickness mostly repeats.", "note": "This is one small glass. Its step scatters from glass to glass by 0.6 to 1.2 V, depending on the layer, so only the mean of many is a prediction. A state's shares are as our DFT code divides it among the atoms, and another division would give other shares.", "caution": "Some of these results are doubtful; see the notes after them.", "zero_of_the_shifts": "The blank only adds HfO₂ to HfO₂, which should shift nothing, yet its vacuum step lies 0.26 ± 0.05 V from that of the stack with no layer, for an unknown cause. So the zero of these shifts is unsure by about that much, and those from the blank were mostly more negative than the measured ones. This layer's mean shift is negative from the blank and positive from the stack with no layer, so the calculation doesn't show which way it moves a threshold.", "threshold_shift_of_all_cells_V": {"mean": -0.153, "standard_error": 0.077, "cells": 123, "mean_from_the_stack_with_no_layer": 0.105}, "left_out_of_the_mean_because": "the gap was under 0.2 eV", "r2SCAN": {"vacuum_step_hafnia_less_silica_eV": -3.408, "slab_gap_eV": 0.038, "highest_filled_state_shares": {"O": 0.95, "Si": 0.05, "Hf": 0.0, "Mo": 0.0, "Dy": 0.0}, "lowest_empty_state_shares": {"O": 0.37, "Si": 0.0, "Hf": 0.04, "Mo": 0.59, "Dy": 0.0}, "threshold_shift_V": 1.55, "largest_force_left_eV_per_angstrom": 0.082, "dopants": {"Dy": {"effective_coordination_number": 4.73, "oxygen_bond_angstrom": 2.247, "share_of_its_oxygens_on_Si": 0.62, "share_of_its_oxygens_on_Hf": 0.12}, "Mo": {"effective_coordination_number": 3.87, "oxygen_bond_angstrom": 1.781, "share_of_its_oxygens_on_Si": 0.25, "share_of_its_oxygens_on_Hf": 0.38}}, "Si_O_Si_bridges": 41, "oxygens_on_one_Si": 14, "O_O_bonds": 0}, "structure_from_the_learned_potentials": {"cell_angstrom": [10.5, 10.5, 31.0], "elements": "O O Si O Si O O O O O Si Si O O O O O O O Si O O Si O O O O O Si O O O O Si O Si O Si O O Si O O O Si O O O Si O Si Si Si Si Si O O O O O O O O O Si Si Si Si O Si O Si Hf O O O Hf Hf O O O O O O Hf Hf O O O O O O O O O O O O O O O Hf Hf O O Hf Hf O O Hf Hf O O O Hf O O Hf Hf Hf O Hf O O O O O Hf O O Hf Hf O Hf O O O O Hf Hf O O Hf Hf O O Mo O O O O O Mo O O O Mo Mo O O Mo O O O O O O Mo O Dy O O Dy", "tags": "00010011011110000011101100110101000001010110010010111111110011111000000011221221212122212111122122222211211112222122112211212112221121111212111211111111111111111111111111111", "positions_angstrom": [[3.497, 2.172, 6.526], [4.709, 10.22, 8.853], [0.591, 2.062, 8.888], [7.409, 2.514, 9.743], [2.102, 1.363, 6.536], [1.678, 7.81, 5.428], [0.468, 2.22, 10.473], [2.039, 2.738, 12.5], [9.574, 1.588, 8.544], [8.607, 0.264, 10.657], [6.914, 4.03, 10.021], [9.357, 5.269, 11.653], [3.863, 4.566, 12.88], [1.025, 2.388, 5.87], [9.637, 4.157, 6.619], [4.038, 8.484, 6.08], [7.383, 0.137, 8.495], [5.687, 0.768, 6.686], [4.696, 8.591, 10.95], [4.976, 5.309, 11.984], [10.069, 6.324, 10.666], [10.448, 8.305, 9.161], [4.348, 1.02, 9.818], [8.166, 4.731, 10.746], [1.365, 6.654, 7.808], [8.922, 6.267, 8.239], [8.068, 8.075, 10.018], [2.334, 7.835, 10.077], [2.509, 8.99, 6.186], [9.488, 8.737, 12.03], [2.26, 10.498, 5.661], [2.889, 1.197, 10.335], [4.19, 7.248, 8.456], [8.236, 1.189, 9.363], [9.948, 6.637, 5.893], [6.011, 10.142, 7.827], [7.526, 5.428, 6.199], [3.919, 7.492, 10.062], [5.747, 3.474, 6.6], [7.854, 7.797, 14.647], [4.978, 2.168, 7.14], [5.77, 4.149, 11.156], [10.313, 4.094, 12.19], [4.911, 2.234, 8.783], [9.001, 5.64, 6.747], [6.928, 9.307, 12.088], [5.216, 6.1, 6.56], [1.629, 1.094, 8.084], [0.524, 2.643, 11.994], [0.963, 3.523, 8.247], [5.335, 9.723, 11.914], [9.342, 7.188, 9.49], [4.678, 9.179, 17.676], [3.014, 3.412, 13.545], [8.219, 9.274, 11.108], [4.19, 6.108, 10.82], [10.426, 3.174, 17.195], [10.283, 1.528, 12.908], [6.573, 4.87, 8.653], [2.074, 9.091, 7.738], [1.43, 0.392, 14.712], [5.286, 0.671, 11.18], [2.772, 1.838, 16.72], [4.752, 9.586, 13.449], [10.449, 0.82, 14.342], [6.244, 4.941, 7.046], [4.938, 7.596, 7.088], [1.471, 7.997, 8.734], [6.199, 8.6, 7.36], [1.042, 6.544, 6.209], [1.518, 5.007, 5.926], [0.704, 3.779, 6.645], [0.775, 6.621, 20.398], [2.745, 5.775, 20.132], [6.368, 6.587, 23.757], [9.868, 4.064, 23.567], [8.0, 1.123, 20.017], [8.118, 5.471, 24.049], [8.113, 9.35, 25.503], [9.614, 7.462, 21.046], [6.368, 4.062, 23.565], [9.571, 1.748, 15.377], [2.867, 6.586, 23.759], [8.108, 10.131, 21.741], [4.617, 5.472, 24.049], [1.116, 0.224, 24.035], [8.121, 6.912, 25.569], [4.385, 2.822, 21.032], [9.867, 1.343, 23.749], [5.778, 6.282, 13.018], [8.164, 2.414, 21.615], [9.242, 5.316, 15.595], [4.475, 8.038, 21.521], [4.615, 9.351, 25.507], [4.617, 6.911, 25.572], [1.17, 2.759, 21.87], [6.364, 9.315, 23.554], [4.616, 4.098, 25.518], [9.868, 6.589, 23.747], [4.615, 1.656, 25.564], [9.868, 9.318, 23.552], [6.368, 8.061, 25.14], [5.942, 4.833, 17.576], [4.904, 6.452, 17.995], [2.867, 9.312, 23.553], [6.3, 3.886, 21.308], [9.632, 3.756, 21.599], [1.444, 8.455, 20.556], [2.924, 0.63, 19.974], [1.116, 5.472, 24.048], [9.868, 8.059, 25.134], [1.118, 4.098, 25.52], [1.117, 1.655, 25.566], [6.324, 8.745, 17.464], [2.867, 8.061, 25.14], [2.866, 1.338, 23.748], [2.172, 4.053, 14.837], [4.606, 6.612, 19.97], [9.867, 2.805, 25.147], [6.367, 2.804, 25.145], [9.489, 9.968, 14.401], [3.052, 9.508, 21.234], [8.116, 4.097, 25.522], [4.626, 5.222, 21.902], [2.865, 4.062, 23.564], [6.569, 2.55, 19.692], [0.278, 7.549, 14.365], [4.615, 0.222, 24.033], [1.112, 6.91, 25.569], [6.367, 1.339, 23.751], [10.021, 9.322, 21.42], [1.125, 1.508, 20.377], [8.117, 1.656, 25.568], [2.869, 4.084, 21.404], [4.676, 0.068, 21.949], [4.78, 4.303, 15.885], [0.893, 5.282, 21.86], [1.116, 9.35, 25.506], [4.733, 1.658, 19.247], [8.117, 0.225, 24.034], [4.072, 8.623, 19.105], [8.09, 5.012, 21.834], [6.155, 9.281, 21.47], [2.867, 2.804, 25.143], [3.862, 2.336, 14.436], [4.643, 0.302, 17.708], [9.375, 8.265, 13.794], [1.217, 0.017, 21.93], [6.66, 7.703, 20.18], [7.501, 3.509, 16.975], [5.982, 5.062, 19.746], [6.3, 0.047, 19.896], [0.785, 4.022, 18.346], [7.561, 3.78, 14.159], [0.04, 5.602, 18.817], [6.748, 1.129, 15.663], [3.268, 3.454, 16.246], [7.898, 5.395, 14.583], [8.933, 8.644, 18.651], [6.532, 5.951, 15.745], [7.47, 7.785, 18.533], [8.307, 1.064, 17.963], [4.574, 3.243, 18.044], [10.116, 3.03, 19.747], [8.808, 6.135, 12.956], [2.09, 3.151, 19.47], [2.226, 4.601, 17.342], [8.045, 1.917, 16.413], [7.774, 6.159, 18.023], [3.508, 0.262, 15.102], [9.976, 0.347, 20.052], [4.145, 8.796, 16.168], [5.588, 7.73, 14.631]]}, "structure_after_r2SCAN": {"cell_angstrom": [10.5, 10.5, 31.0], "elements": "O O Si O Si O O O O O Si Si O O O O O O O Si O O Si O O O O O Si O O O O Si O Si O Si O O Si O O O Si O O O Si O Si Si Si Si Si O O O O O O O O O Si Si Si Si O Si O Si Hf O O O Hf Hf O O O O O O Hf Hf O O O O O O O O O O O O O O O Hf Hf O O Hf Hf O O Hf Hf O O O Hf O O Hf Hf Hf O Hf O O O O O Hf O O Hf Hf O Hf O O O O Hf Hf O O Hf Hf O O Mo O O O O O Mo O O O Mo Mo O O Mo O O O O O O Mo O Dy O O Dy", "tags": "00010011011110000011101100110101000001010110010010111111110011111000000011221221212122212111122122222211211112222122112211212112221121111212111211111111111111111111111111111", "positions_angstrom": [[3.497, 2.172, 6.526], [4.709, 10.22, 8.853], [0.591, 2.062, 8.888], [7.432, 2.519, 9.762], [2.102, 1.363, 6.536], [1.678, 7.81, 5.428], [0.541, 2.186, 10.474], [2.024, 2.795, 12.582], [9.574, 1.588, 8.544], [8.613, 0.249, 10.654], [6.922, 4.032, 10.009], [9.401, 5.242, 11.597], [3.935, 4.567, 12.91], [1.025, 2.388, 5.87], [9.637, 4.157, 6.619], [4.038, 8.484, 6.08], [7.383, 0.137, 8.495], [5.687, 0.768, 6.686], [4.778, 8.555, 10.904], [5.002, 5.311, 11.959], [10.13, 6.282, 10.618], [10.448, 8.305, 9.161], [4.399, 1.016, 9.837], [8.154, 4.763, 10.747], [1.365, 6.654, 7.808], [8.922, 6.267, 8.239], [8.089, 8.032, 10.042], [2.343, 7.85, 10.08], [2.509, 8.99, 6.186], [9.591, 8.721, 11.978], [2.26, 10.498, 5.661], [3.004, 1.178, 10.488], [4.19, 7.248, 8.456], [8.236, 1.189, 9.363], [9.948, 6.637, 5.893], [6.011, 10.142, 7.827], [7.526, 5.428, 6.199], [3.921, 7.483, 10.05], [5.747, 3.474, 6.6], [8.033, 7.715, 14.653], [4.978, 2.168, 7.14], [5.772, 4.141, 11.137], [10.295, 4.042, 12.162], [4.911, 2.234, 8.783], [9.001, 5.64, 6.747], [7.011, 9.227, 12.123], [5.216, 6.1, 6.56], [1.629, 1.094, 8.084], [0.554, 2.615, 11.987], [0.963, 3.523, 8.247], [5.434, 9.683, 11.847], [9.364, 7.171, 9.476], [5.004, 9.163, 17.628], [3.112, 3.386, 13.552], [8.279, 9.247, 11.099], [4.163, 6.107, 10.84], [10.881, 2.976, 17.154], [10.328, 1.462, 12.867], [6.573, 4.87, 8.653], [2.074, 9.091, 7.738], [1.533, 0.331, 14.639], [5.456, 0.623, 11.122], [3.172, 1.649, 16.662], [4.832, 9.534, 13.378], [10.547, 0.733, 14.276], [6.244, 4.941, 7.046], [4.938, 7.596, 7.088], [1.471, 7.997, 8.734], [6.199, 8.6, 7.36], [1.042, 6.544, 6.209], [1.518, 5.007, 5.926], [0.704, 3.779, 6.645], [1.101, 6.541, 20.307], [3.07, 5.721, 20.11], [6.692, 6.51, 23.708], [10.192, 3.987, 23.519], [8.348, 1.087, 20.013], [8.442, 5.395, 24.001], [8.438, 9.274, 25.454], [9.95, 7.38, 20.997], [6.692, 3.986, 23.517], [9.744, 1.676, 15.365], [3.191, 6.51, 23.71], [8.451, 10.057, 21.721], [4.941, 5.396, 24.0], [1.44, 0.147, 23.986], [8.445, 6.835, 25.521], [4.722, 2.765, 21.052], [10.191, 1.267, 23.7], [5.848, 6.285, 12.963], [8.518, 2.364, 21.621], [9.4, 5.192, 15.528], [4.811, 7.975, 21.454], [4.939, 9.275, 25.458], [4.942, 6.834, 25.524], [1.464, 2.681, 21.85], [6.689, 9.238, 23.505], [4.94, 4.021, 25.47], [10.192, 6.513, 23.699], [4.939, 1.579, 25.515], [10.192, 9.241, 23.503], [6.692, 7.985, 25.091], [6.19, 4.76, 17.504], [5.077, 6.322, 17.922], [3.191, 9.236, 23.504], [6.619, 3.853, 21.261], [9.964, 3.723, 21.53], [1.765, 8.38, 20.514], [3.242, 0.578, 19.93], [1.44, 5.395, 23.999], [10.192, 7.983, 25.086], [1.442, 4.021, 25.471], [1.441, 1.579, 25.517], [6.618, 8.639, 17.413], [3.191, 7.984, 25.091], [3.19, 1.262, 23.699], [2.418, 3.989, 14.944], [4.918, 6.55, 19.895], [10.191, 2.729, 25.098], [6.691, 2.728, 25.097], [9.606, 9.882, 14.357], [3.39, 9.436, 21.14], [8.44, 4.021, 25.473], [4.949, 5.165, 21.866], [3.19, 3.986, 23.515], [6.914, 2.521, 19.684], [0.461, 7.494, 14.242], [4.94, 0.146, 23.985], [1.436, 6.834, 25.521], [6.691, 1.262, 23.702], [10.362, 9.232, 21.375], [1.426, 1.429, 20.351], [8.441, 1.579, 25.519], [3.187, 4.015, 21.355], [4.996, -0.015, 21.905], [5.155, 3.974, 15.804], [1.218, 5.228, 21.807], [1.44, 9.274, 25.457], [5.071, 1.607, 19.26], [8.441, 0.149, 23.985], [4.396, 8.574, 19.053], [8.408, 4.972, 21.796], [6.495, 9.209, 21.418], [3.191, 2.728, 25.095], [4.0, 2.246, 14.314], [5.084, 0.264, 17.787], [9.524, 8.171, 13.716], [1.547, -0.056, 21.884], [7.008, 7.658, 20.083], [7.725, 3.386, 16.912], [6.289, 5.019, 19.691], [6.649, 0.024, 19.924], [1.148, 3.909, 18.305], [7.691, 3.757, 14.022], [0.335, 5.478, 18.792], [6.949, 0.979, 15.636], [3.595, 3.293, 16.236], [8.048, 5.335, 14.533], [9.324, 8.452, 18.476], [6.659, 5.877, 15.683], [7.81, 7.684, 18.427], [8.537, 0.937, 17.953], [4.845, 3.187, 18.068], [10.406, 2.893, 19.714], [8.912, 6.137, 12.915], [2.422, 3.08, 19.502], [2.602, 4.502, 17.364], [8.233, 1.773, 16.399], [8.018, 6.037, 17.93], [3.613, 0.171, 14.906], [10.296, 0.235, 20.003], [4.413, 8.846, 16.137], [5.805, 7.744, 14.527]]}, "notes_on_the_results": {"known_limit": "Where our DFT code holds a lanthanide's 4f shell in the core, it uses pslibrary's PAW files with an added f projector. That projector was set by agreement with VASP, so a repeat in VASP isn't wholly independent. "}, "run_times": ["melt and quench of 2 cells with the learned potential PET-MAD, 64 runs (173 atoms): 3,286 to 8,444 s each on 4 vCPUs (AMD EPYC, Intel Xeon).", "r²SCAN relaxation in our DFT code, 126 runs (173 atoms): 131 to 970 s each on 16 vCPUs (AMD EPYC, Intel Xeon).", "HSE06 single point in our DFT code, 4 runs (173 atoms): 811 to 1,374 s each on 16 vCPUs (AMD EPYC, Intel Xeon)."]}